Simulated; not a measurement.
{"formula": "SrBi2ZrO6", "space_group": "R3", "property": "band gap", "method": {"name": "HSE06, without phonons or spin–orbit coupling, but for the values that name the coupling", "program": "dft", "known_error": "In our tests on 56 compounds of Tl, Pb or Bi, HSE06 without spin–orbit coupling missed the measured gap by 0.5 eV on average, and was usually too wide."}, "notes": ["HSE06's band edges were sought on its k-mesh, at points where the ground state's bands lie at or near their edges, and where its own levels pointed to a narrower gap. So a place that symmetry doesn't fix is usually taken from those bands, and is only rough.", "The change that spin–orbit coupling makes to the gap is from HSE06 made self-consistent with it.", "In our tests on 16 gaps under 4 eV, HSE06 with the coupling was 0.2 eV narrower than measured on average, and it can be 1 eV narrower in an ionic crystal.", "Coordinates of k are in the reciprocal axes of the conventional cell."], "values": {"band_gap_eV": 4.22, "gap_type": "indirect", "valence_top_at": "near k = (0.65, −0.41, 0.46)", "conduction_bottom_at": "zone-boundary point k = (0, 0.5, 1)", "least_direct_gap_eV": 4.28, "least_direct_gap_at": "near k = (0.14, 0.38, 1.05)", "band_gap_with_spin_orbit_eV": 3.53, "gap_type_with_spin_orbit": "indirect, but nearly direct", "least_direct_gap_with_spin_orbit_eV": 3.55}, "structure": {"cell": {"a": 6.033, "c": 15.099}, "sites": [["Sr", "3a", 0, 0, 0], ["Bi", "3a", 0, 0, 0.2217], ["Bi", "3a", 0, 0, 0.7203], ["Zr", "3a", 0, 0, 0.5118], ["O", "9b", 0.0079, 0.4079, 0.7895], ["O", "9b", 0.078, 0.6717, 0.2832]], "relaxed_in": "r²SCAN", "starting_structure": "a calculated one from the Alexandria database"}, "ground_state": {"method": "r²SCAN", "program": "dft", "energy_above_hull_meV_per_atom": 92, "band_gap_eV": 3.53, "band_gap_with_spin_orbit_eV": 2.87, "magnetic_order": "none"}, "run_times": {"this_property": ["HSE06 single point with band energies, 2 runs (10 atoms, 3×3×3 k-mesh, bands at 5 k-points): 16 to 20 s each on 16 vCPUs (AMD EPYC).", "HSE06+SOC single point with band energies (10 atoms, 3×3×3 k-mesh, bands at 5 k-points): 2.4 min on 16 vCPUs (AMD EPYC).", "Together these used 49 vCPU-minutes."]}}